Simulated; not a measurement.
{"formula": "Ba4Cu3Ge20", "space_group": "Pm-3n", "property": "sound speeds, the Debye temperature, and rough estimates of the thermal conductivity", "method": {"name": "Christoffel's equation for sound, starting from the crystal as relaxed in optB88-vdW", "program": "VASP 6.6.1", "in_general": "The elastic constants, from strained cells in the ground state's own method, give the speeds and the Debye temperature. Cahill's model gives the conductivity of a glass, and Slack's formula a rough one for the crystal, with no scattering calculated and the anharmonicity guessed from Poisson's ratio. In our test on 51 measured crystals, with r²SCAN's elastic constants, Slack's was typically off by a factor of 2.6, either way. The ground state's own program gives the stresses. Our own scripts fit the elastic constants to them, and apply the published formulas."}, "structure": {"cell": {"a": 10.781}, "sites": [["Ba", "2a", 0, 0, 0], ["Ba", "6c", 0.25, 0, 0.5], ["Cu", "6d", 0.25, 0.5, 0], ["Ge", "16i", 0.183, 0.183, 0.183], ["Ge", "24k", 0, 0.1193, 0.3174]], "relaxed_in": "optB88-vdW", "starting_structure": "a measured one from the Crystallography Open Database"}, "values": {"longitudinal_sound_speed_of_a_polycrystal_in_km/s": null, "shear_sound_speed_of_a_polycrystal_in_km/s": null, "Debye_mean_of_the_sound_speeds_in_km/s": null, "highest_sound_speed_in_any_direction_in_km/s": null, "lowest_sound_speed_in_any_direction_in_km/s": null, "acoustic_impedance_of_a_polycrystal_in_MRayl": null, "Debye_temperature_from_the_elastic_constants_in_K": null, "least_lattice_thermal_conductivity_at_300_K_by_Cahill's_model_in_W/(m_K)": null, "lattice_thermal_conductivity_at_300_K_by_Slack's_formula_in_W/(m_K)": null}, "notes_on_the_results": {"notes": ["Sound, from the elastic constants by VASP's optB88-vdW: not settled, since a strained cell's calculation failed."]}, "run_times": {"this_calculation": ["The learned potential PET-OMat, finite-difference Hessian to precondition DFT's relaxation (54 atoms): 15 s on 4 vCPUs (Intel Xeon).", "VASP, optB88-vdW relaxation in a fixed cell for the elastic constants, unfinished (54 atoms, 6×6×6 k-mesh): 10 h on 32 vCPUs (Intel Xeon).", "Together these used 320 vCPU-hours."]}}